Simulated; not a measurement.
{"material": "amorphous Sn₀.₈La₀.₂O₁.₉ on 4H-SiC", "family": "amorphous insulators on GaN and silicon carbide", "design": {"channel": "4H-SiC", "host": "Sn", "guest": "La", "share": 0.2, "nitrogen": 0}, "what": "one cell of amorphous Sn₀.₈La₀.₂O₁.₉", "formula": "La8Sn32O76", "method": "Quenched from the melt with the learned potential PET-MAD, which also gave the vibrations, and relaxed with its cell in r²SCAN (our DFT code). The gap with vibrations is from one snapshot, so its difference from the gap at rest is noisy. A gap is at Γ. It passes over one filled level for every 20 anions, and up to as many empty ones that are spread over fewer than ten atoms. The optical permittivity is from r²SCAN in VASP.", "check_against_measurements": {"summary": "Barriers for holes were compared with 18 photoemission values from three groups, mostly of simple oxides on GaN. A change of insulator within one group's values was 0.63 eV off, against 1.03 eV for predicting no change, but among the metal oxides alone it was hardly better than predicting no change. Barriers for electrons failed the same check (1.6 eV off, no better than no change), and oxynitrides, the interface's own dipole and the other properties are unchecked.", "properties": {"barrier for holes": {"bar": "missed, with an error in a change of 0.63 eV, where 0.5 was allowed and predicting no change gives 1.03", "least_change_taken_as_resolved": "0.65 eV"}}, "failed": {"barrier for electrons": "an error in a change of 1.63 eV, against a bar of 0.50 and 1.60 for predicting no change"}}, "known_limit": "Against 12 measured cases on GaN and SiC, ten of this method's conduction edges were within about 0.8 eV, as often high as low. MgO's was about 3 eV too low, and that of an oxide of Al and Ti 1.5 eV too high. So a change in the barrier for electrons between insulators was no better than predicting none.", "caveats": ["By our own rule, a cell is partly crystallised if its cations' strongest Bragg peak is over half a perfect crystal's. Glassy ones have 0.15 to 0.4 of it, and some lie between.", "The hybrid's gaps of these glasses can miss those of real films by about 2 eV either way. Silica's is 9.9 eV against a measured 8.9 (Afanas'ev and Stesmans, 2000), and MgO's barriers on GaN are 2.3 eV for holes and 0.1 for electrons, against a measured 1.2 and 2.8 (Supardan and colleagues, 2019)."], "quench_ps": 15.0, "partly_crystallised": false, "density_g_cm3": 6.234, "optical_permittivity_zz": 3.944, "gap_ev": {"r2scan": 2.037, "hse06": 3.05, "dielectric_dependent_pbe0": 3.817, "dielectric_dependent_pbe0_with_vibrations": 3.633}, "cations": {"La": {"anions_around": 7.75, "median_bond_angstrom": 2.526}, "Sn": {"anions_around": 5.688, "median_bond_angstrom": 2.059}}, "largest_force_left_ev_angstrom": 0.042, "structure_from_learned_potential": {"lattice_angstrom": [[11.804, 0.0, 0.0], [0.0, 11.804, 0.0], [0.0, 0.0, 11.804]], "sites_fractional": [["O", 0.2187, 0.6491, 0.9724], ["La", 0.582, 0.8368, 0.9586], ["O", 0.2451, 0.315, 0.9269], ["O", 0.8636, 0.7638, 0.2459], ["Sn", 0.7351, 0.3135, 0.8798], ["O", 0.1651, 0.0367, 0.2089], ["Sn", 0.2761, 0.2069, 0.5617], ["O", 0.4201, 0.7048, 0.8734], ["Sn", 0.3447, 0.4706, 0.5678], ["O", 0.4874, 0.4147, 0.2476], ["O", 0.737, 0.0043, 0.5996], ["Sn", 0.2582, 0.3573, 0.0894], ["O", 0.2759, 0.2613, 0.2279], ["Sn", 0.4047, 0.317, 0.8546], ["O", 0.5531, 0.5601, 0.9712], ["O", 0.6135, 0.7289, 0.7797], ["Sn", 0.5742, 0.3076, 0.1277], ["Sn", 0.4584, 0.0159, 0.5131], ["O", 0.5851, 0.8507, 0.2542], ["Sn", 0.6899, 0.5605, 0.0721], ["O", 0.1831, 0.7181, 0.7613], ["O", 0.8556, 0.0755, 0.9122], ["O", 0.9879, 0.6029, 0.9789], ["O", 0.5138, 0.1944, 0.2362], ["O", 0.1172, 0.0647, 0.9428], ["Sn", 0.7458, 0.576, 0.5599], ["O", 0.1074, 0.8476, 0.427], ["O", 0.9827, 0.8808, 0.6237], ["Sn", 0.2071, 0.9511, 0.3419], ["O", 0.475, 0.424, 0.4649], ["O", 0.392, 0.4888, 0.8464], ["Sn", 0.8937, 0.7371, 0.048], ["O", 0.6939, 0.4158, 0.1603], ["O", 0.9772, 0.8191, 0.8936], ["O", 0.3118, 0.5084, 0.1235], ["O", 0.6121, 0.0148, 0.0672], ["O", 0.5891, 0.9614, 0.7941], ["Sn", 0.0212, 0.1329, 0.5489], ["Sn", 0.4202, 0.7895, 0.2515], ["O", 0.0932, 0.3217, 0.1022], ["O", 0.9841, 0.2742, 0.4649], ["Sn", 0.7108, 0.76, 0.3161], ["Sn", 0.4315, 0.0211, 0.7653], ["O", 0.856, 0.5791, 0.1481], ["La", 0.0714, 0.2401, 0.8446], ["La", 0.2933, 0.7564, 0.5745], ["Sn", 0.9885, 0.9705, 0.9955], ["O", 0.584, 0.0324, 0.4034], ["O", 0.2115, 0.5686, 0.5465], ["O", 0.7793, 0.7331, 0.6242], ["O", 0.2171, 0.8662, 0.0112], ["La", 0.2949, 0.0519, 0.0448], ["O", 0.7427, 0.2163, 0.7401], ["O", 0.8753, 0.2861, 0.25], ["Sn", 0.7765, 0.0705, 0.0783], ["La", 0.0456, 0.4603, 0.5803], ["O", 0.7342, 0.7084, 0.0048], ["O", 0.7769, 0.8793, 0.4202], ["O", 0.6335, 0.5035, 0.6703], ["O", 0.9626, 0.4695, 0.3636], ["La", 0.6058, 0.2926, 0.6104], ["Sn", 0.9427, 0.8502, 0.4656], ["O", 0.9049, 0.3071, 0.9027], ["Sn", 0.3963, 0.3036, 0.339], ["Sn", 0.523, 0.588, 0.7763], ["O", 0.4303, 0.7316, 0.0942], ["O", 0.2646, 0.3494, 0.4595], ["O", 0.4049, 0.1746, 0.4476], ["O", 0.6326, 0.6304, 0.224], ["O", 0.3198, 0.0558, 0.6214], ["O", 0.3498, 0.9089, 0.4246], ["O", 0.9226, 0.6793, 0.4516], ["O", 0.5142, 0.8651, 0.5739], ["Sn", 0.9527, 0.6195, 0.2926], ["Sn", 0.1645, 0.7372, 0.1147], ["O", 0.5716, 0.3286, 0.817], ["O", 0.0244, 0.8319, 0.1098], ["O", 0.3748, 0.1504, 0.855], ["O", 0.7424, 0.2209, 0.4685], ["O", 0.4205, 0.6066, 0.6367], ["Sn", 0.913, 0.7819, 0.7374], ["O", 0.931, 0.034, 0.4367], ["Sn", 0.8047, 0.0584, 0.7506], ["La", 0.0514, 0.196, 0.2591], ["O", 0.6502, 0.665, 0.4456], ["Sn", 0.2844, 0.8072, 0.8683], ["O", 0.4005, 0.9381, 0.9216], ["Sn", 0.3876, 0.5915, 0.0009], ["O", 0.3357, 0.8776, 0.7234], ["O", 0.6985, 0.227, 0.0296], ["O", 0.8293, 0.906, 0.0475], ["O", 0.9425, 0.0951, 0.1152], ["Sn", 0.5559, 0.5389, 0.3516], ["O", 0.4296, 0.6581, 0.3597], ["O", 0.1307, 0.2402, 0.6405], ["Sn", 0.7542, 0.0547, 0.4289], ["O", 0.1623, 0.1032, 0.4496], ["O", 0.2493, 0.8015, 0.2488], ["O", 0.849, 0.4431, 0.5709], ["O", 0.4063, 0.9642, 0.2039], ["Sn", 0.5628, 0.0269, 0.2313], ["O", 0.959, 0.1107, 0.7011], ["O", 0.9679, 0.6256, 0.7206], ["La", 0.9127, 0.3997, 0.0813], ["O", 0.4356, 0.3101, 0.0319], ["O", 0.3707, 0.3272, 0.6664], ["Sn", 0.6537, 0.8541, 0.6684], ["O", 0.7609, 0.4656, 0.9461], ["O", 0.0943, 0.6167, 0.2073], ["O", 0.7869, 0.8881, 0.7817], ["Sn", 0.0882, 0.5988, 0.8435], ["O", 0.5241, 0.1152, 0.6399], ["O", 0.6974, 0.4565, 0.4188], ["Sn", 0.8385, 0.3524, 0.4018], ["O", 0.1027, 0.4466, 0.775], ["O", 0.7335, 0.0646, 0.2515]]}, "structure_after_r2scan": {"lattice_angstrom": [[11.983, -0.418, -0.058], [-0.418, 11.77, -0.063], [-0.058, -0.063, 11.585]], "sites_fractional": [["O", 0.2245, 0.6371, 0.9615], ["La", 0.5876, 0.8343, 0.9541], ["O", 0.2471, 0.3041, 0.9216], ["O", 0.8591, 0.7887, 0.2849], ["Sn", 0.7403, 0.3263, 0.894], ["O", 0.1628, 0.0289, 0.2129], ["Sn", 0.2653, 0.1854, 0.5624], ["O", 0.4256, 0.6997, 0.8664], ["Sn", 0.3499, 0.4487, 0.5701], ["O", 0.4866, 0.4092, 0.2475], ["O", 0.7318, 0.0186, 0.6033], ["Sn", 0.2605, 0.3531, 0.0862], ["O", 0.2776, 0.2478, 0.2177], ["Sn", 0.4088, 0.3138, 0.8538], ["O", 0.5566, 0.5628, 0.9675], ["O", 0.6075, 0.7363, 0.7678], ["Sn", 0.5737, 0.3097, 0.1275], ["Sn", 0.4486, 0.0111, 0.5131], ["O", 0.576, 0.8496, 0.2562], ["Sn", 0.6936, 0.5666, 0.0714], ["O", 0.1967, 0.7204, 0.7478], ["O", 0.8527, 0.086, 0.9245], ["O", 0.0101, 0.6332, 0.9793], ["O", 0.5113, 0.1897, 0.2323], ["O", 0.1159, 0.0754, 0.9574], ["Sn", 0.7666, 0.5803, 0.5522], ["O", 0.0661, 0.8205, 0.3838], ["O", 0.9811, 0.9044, 0.6049], ["Sn", 0.1935, 0.9261, 0.3363], ["O", 0.4778, 0.4079, 0.4658], ["O", 0.3949, 0.4831, 0.8402], ["Sn", 0.8921, 0.7478, 0.0292], ["O", 0.6975, 0.422, 0.1609], ["O", 0.9741, 0.8416, 0.8914], ["O", 0.3155, 0.5075, 0.1224], ["O", 0.6155, 0.0099, 0.0663], ["O", 0.6087, 0.9772, 0.7954], ["Sn", 0.0084, 0.1199, 0.5567], ["Sn", 0.4107, 0.7807, 0.2473], ["O", 0.0955, 0.3281, 0.106], ["O", 0.9834, 0.2674, 0.4663], ["Sn", 0.6955, 0.7641, 0.3224], ["Sn", 0.449, 0.0254, 0.7704], ["O", 0.8552, 0.6146, 0.1486], ["La", 0.0571, 0.2438, 0.8583], ["La", 0.337, 0.7345, 0.5731], ["Sn", 0.9872, 0.9794, 0.0119], ["O", 0.5734, 0.041, 0.4033], ["O", 0.226, 0.5479, 0.5529], ["O", 0.7829, 0.7404, 0.6256], ["O", 0.2125, 0.8581, 0.9948], ["La", 0.2952, 0.0472, 0.0475], ["O", 0.7405, 0.2281, 0.7534], ["O", 0.8799, 0.2863, 0.2478], ["Sn", 0.7768, 0.0767, 0.0846], ["La", 0.0546, 0.439, 0.5747], ["O", 0.735, 0.7105, 0.987], ["O", 0.7464, 0.8818, 0.4426], ["O", 0.658, 0.5079, 0.6728], ["O", 0.9551, 0.4819, 0.3459], ["La", 0.6186, 0.3033, 0.6125], ["Sn", 0.9174, 0.856, 0.4504], ["O", 0.9052, 0.3191, 0.9329], ["Sn", 0.3964, 0.2871, 0.3368], ["Sn", 0.5414, 0.5768, 0.7778], ["O", 0.4354, 0.7291, 0.0886], ["O", 0.2651, 0.3294, 0.4561], ["O", 0.3827, 0.1514, 0.4369], ["O", 0.6305, 0.63, 0.2236], ["O", 0.32, 0.0473, 0.6316], ["O", 0.3324, 0.8942, 0.4278], ["O", 0.902, 0.6738, 0.4645], ["O", 0.5204, 0.8633, 0.5585], ["Sn", 0.9568, 0.646, 0.3011], ["Sn", 0.1479, 0.7254, 0.0924], ["O", 0.5767, 0.3464, 0.8222], ["O", 0.0222, 0.8334, 0.1143], ["O", 0.3928, 0.1461, 0.8674], ["O", 0.74, 0.2267, 0.4683], ["O", 0.4446, 0.5828, 0.6311], ["Sn", 0.9172, 0.8031, 0.7291], ["O", 0.915, 0.0373, 0.4262], ["Sn", 0.7835, 0.0671, 0.7655], ["La", 0.0554, 0.1928, 0.2677], ["O", 0.6462, 0.6599, 0.4532], ["Sn", 0.3016, 0.8038, 0.8627], ["O", 0.4106, 0.9373, 0.9259], ["Sn", 0.3893, 0.5873, 0.9932], ["O", 0.3707, 0.8708, 0.7186], ["O", 0.6892, 0.2267, 0.0315], ["O", 0.8283, 0.9089, 0.057], ["O", 0.9417, 0.097, 0.1313], ["Sn", 0.5562, 0.5336, 0.3565], ["O", 0.4307, 0.6535, 0.3617], ["O", 0.1283, 0.2293, 0.6457], ["Sn", 0.743, 0.0601, 0.4325], ["O", 0.1453, 0.0817, 0.4597], ["O", 0.2423, 0.7878, 0.2348], ["O", 0.8581, 0.4414, 0.5658], ["O", 0.4021, 0.9561, 0.2037], ["Sn", 0.5585, 0.0238, 0.2291], ["O", 0.9394, 0.1218, 0.7096], ["O", 0.9671, 0.6472, 0.7227], ["La", 0.9311, 0.4269, 0.1063], ["O", 0.4364, 0.3178, 0.0322], ["O", 0.3698, 0.3104, 0.6688], ["Sn", 0.6603, 0.856, 0.6545], ["O", 0.7739, 0.4834, 0.9484], ["O", 0.0816, 0.6103, 0.2015], ["O", 0.7905, 0.8953, 0.7776], ["Sn", 0.0914, 0.6078, 0.8299], ["O", 0.5259, 0.1171, 0.6366], ["O", 0.7007, 0.4571, 0.4176], ["Sn", 0.84, 0.3559, 0.399], ["O", 0.088, 0.4492, 0.7748], ["O", 0.7282, 0.0668, 0.255]]}, "run_times": ["r²SCAN and HSE06 on the channel's crystal in our DFT code (8 atoms): 8 s on 16 vCPUs (Intel Xeon).", "melt, quench and vibrations of the glass with PET-MAD, 6 runs (116 atoms): 1,493 to 1,889 s each on 4 vCPUs (AMD EPYC, Intel Xeon).", "r²SCAN relaxation of the glass in our DFT code, 6 runs (116 atoms): 153 to 797 s each on 16 vCPUs (AMD EPYC, Intel Xeon).", "levels of the glass in our DFT code, once with HSE06 and twice with dielectric-dependent PBE0, 6 runs (116 atoms): 384 to 1,039 s each on 16 vCPUs (AMD EPYC, Intel Xeon).", "melt and quench of the insulator on the channel with PET-MAD, 10 runs (267 atoms): 679 to 1,746 s each on 16 vCPUs (AMD EPYC, Intel Xeon).", "r²SCAN relaxation of the stack in our DFT code, 10 runs (363 atoms): 185 to 957 s each on 16 vCPUs (AMD EPYC, Intel Xeon)."]}